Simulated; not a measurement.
{"formula": "Zr3NiO", "space_group": "Cmcm", "property": "surface energy and work function", "of": {"face": "(0 1 0)", "terminations": ["2 O, with Zr at 0.72 Å beneath it as cut", "Zr, with 2 Zr at 0.76 Å beneath it as cut"]}, "method": {"name": "r²SCAN on a slab", "program": "dft", "known_error": "In our r²SCAN tests, work functions were 0.2 eV too low on average and up to 0.7 (37 faces of 16 crystals), and five elements' mean surface energies within 21% of measurement; compounds' are untested."}, "notes": ["The surface stress is rough: in our test on one face of a metal, it went from 0.8 to 1.9 N/m with the mesh and the thickness.", "The cut breaks 34.1 Zr–Zr (3.14 to 3.23 Å) and 20.5 Zr–O (2.29 to 2.31 Å) bonds per nm², for the two new faces together.", "The slab's two sides differ, so its energy and stress are their means, and any pair of numbers is in the order of the terminations.", "The slab is bare and stoichiometric. A learned potential (PET-OMat) chose its cut and starting positions, from which r²SCAN relaxed it, with its middle held. A reconstruction may have been missed, and no other thickness was tried."], "values": {"mean_surface_energy_J_per_m2": 1.67, "work_function_eV": [3.24, 3.98], "mean_tensile_surface_stress_averaged_over_directions_N_per_m": 0.5, "outer_atoms_move_out_from_slab_middle_A": [{"O": -0.32}, {"Zr": -0.31}]}, "structure": {"cell": {"a": 3.334, "b": 10.944, "c": 8.79}, "sites": [["Zr", "4c", 0, 0.0658, 0.25], ["Zr", "8f", 0, 0.3649, 0.0595], ["Ni", "4c", 0, 0.7558, 0.25], ["O", "4a", 0, 0, 0]], "relaxed_in": "r²SCAN", "starting_structure": "a calculated one from the Materials Project", "slab": {"atoms": 30, "thickness_A": 16.4, "surface_cell": {"a": 3.33, "b": 8.79, "gamma": 90.0}}}, "ground_state": {"method": "r²SCAN", "program": "dft", "energy_above_hull_meV_per_atom": 0, "magnetic_order": "none"}, "notes_on_the_results": {"notes": ["Another cut of this face gives 1.55 J/m²."]}, "run_times": {"this_property": ["The learned potential PET-OMat, first guess at the structure, which DFT may not use (10 atoms): 9 s on 4 vCPUs (AMD EPYC).", "The learned potential PET-OMat, screening and relaxations of candidate slabs, 3 runs (at most 112 atoms): from 30 s (1 face) to 2.6 min (14 faces) on 16 vCPUs, summing to 4.4 min.", "r²SCAN relaxation in a fixed cell, 6 runs (cell with vacuum): from 61 s (30 atoms, 55 k-points, 5 steps) to 4.4 min (60 atoms, 22 k-points, 6 steps) on 16 vCPUs (AMD EPYC), summing to 14 min.", "r²SCAN single point, 12 runs: from 27 s (10 atoms, 1,360 k-points) to 3.1 min (60 atoms, 51 k-points, cell with vacuum) on 16 vCPUs (AMD EPYC), summing to 15 min.", "Together these used 8.8 vCPU-hours.", "These runs were for 6 cuts of its faces together."]}}